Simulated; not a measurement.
{"formula": "InSb", "space_group": "F-43m", "property": "relaxed structure and ground state", "method": {"name": "r²SCAN+D3", "program": "dft", "in_general": "The crystal is relaxed with density functional theory in a plane-wave PAW code, using r²SCAN+D3, with spin. That is r²SCAN, a meta-GGA functional, with the D3(BJ) correction for dispersion forces. DFT starts from a learned potential's guess (PET-MAD or PET-OMat) where that lies near the starting structure, and from the starting structure too where the guess goes far. A few collinear magnetic orders are tried wherever a moment survives, and the relaxation keeps the starting symmetry unless such an order lowers it. All this is at 0 K, for perfectly ordered crystals, without zero-point energy, spin–orbit coupling or a Hubbard U. D3 adds an attraction between pairs of atoms, whose strength goes by their elements and their numbers of neighbours. It is used with Becke–Johnson damping and without its three-body term. D4 has one, but its pair terms differ too, since they depend on charges and have other fitted numbers. In the binding between layers, chains or molecules, that difference outweighed the triples in about half of 38 crystals that we compared. For some elements the pairs' strength can change abruptly with the number of neighbours, which put steps of up to 75 meV per atom in the energies of their measured crystals as we scaled the cells. Such steps turned up with Cr, Mn, Fe, Co, Ni, Ge, Mo, Tc, Ru, Pd, In, Sn, W, Re, Tl and Pb, though seldom with some of them."}, "notes": ["The dispersion term of r²SCAN+D3 can change abruptly with an atom's number of neighbours. As we scaled measured crystals' cells, this put steps of up to 5 meV per atom in the energies of some with In. We didn't check this crystal or its elements' references for such a step. One could make its cell and energy wrong."], "values": {"volume_Å3_per_atom": 34.67, "density_g_per_cm3": 5.67, "formation_energy_eV_per_atom": -0.213, "band_gap_eV": 0.12, "least_direct_gap_eV": 0.12, "magnetic_order": "none"}, "structure": {"cell": {"a": 6.522}, "sites": [["In", "4a", 0, 0, 0], ["Sb", "4c", 0.25, 0.25, 0.25]], "relaxed_in": "r²SCAN+D3", "starting_structure": "a measured one from the Crystallography Open Database", "before_relaxation": {"space_group": "F-43m", "cell": {"a": 6.487}, "sites": [["In", "4a", 0, 0, 0], ["Sb", "4c", 0.25, 0.25, 0.25]]}}, "measured": ["Measured at an unlisted temperature: a = 6.478 Å (Wyckoff, Crystal Structures, volume 1, 1963; COD 9008853). The relaxed volume is 2.0% larger.", "The calculation began from the structure of COD 1538815 (Kolm et al., Physical Review 108, 965, 1957)."], "notes_on_the_results": {"notes": ["Relaxed InSb: space group F-43m, 2 atoms in the primitive cell, 34.67 Å³ per atom, 5.67 g/cm³", "Neighbours: In has 4 Sb at 2.82 Å [tetrahedron]. Sb has 4 In at 2.82 Å [tetrahedron].", "Formation energy: −0.213 eV per atom, from fcc In (space group Fm-3m, not its usual form) and rhombohedral Sb (space group R-3m).", "Magnetism: no moments survive from a start with parallel spins.", "Band gap (r²SCAN+D3): 0.12 eV, direct, at Γ."]}, "run_times": {"this_calculation": ["r²SCAN+D3 single point, 4 runs (2 atoms): from 1 s (6×6×6 k-mesh, light settings) to 3 s (5×5×5 k-mesh, spin-polarised) on 4 vCPUs (Intel Xeon), summing to 8 s.", "r²SCAN+D3 relaxation (2 atoms, 11×11×11 k-mesh, 4 steps): 13 s on 4 vCPUs (Intel Xeon).", "r²SCAN+D3 single point with band energies, 3 runs (2 atoms, 7×7×7 k-mesh): from 2 s (bands at 2 k-points) to 3 s (bands at 72 k-points) on 4 vCPUs (Intel Xeon), summing to 7 s.", "s-dftd3, D3 dispersion energies at several volumes (2 atoms): 1 s on 4 vCPUs (AMD EPYC).", "Together these used 1.9 vCPU-minutes."]}}